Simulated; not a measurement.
{"formula": "C6H8AuCl5N4", "space_group": "C2/c", "property": "relaxed structure and formation energy", "method": {"name": "r²SCAN+rVV10", "program": "dft", "known_error": "On molecular and organic crystals with hydrogen in our tests, none with a Hubbard U, it put 14 formation energies 0.1 eV per atom below their measured enthalpies, and made volumes 5% too small, on average. Its competing phases and elements may have used any of our builds. Put on one zero, their energies agreed within 0.13 meV per atom in nine of ten, but about one magnetic run in fifty ended in another state."}, "notes": ["The values with spin–orbit coupling rest on a further run, with no atom moved. All the others leave it out.", "The hull is built from a list of measured and predicted phases of these elements, in the same method. Most of those were relaxed by a learned potential and then loosely by DFT, which in a few left the potential's cell as it was.", "In our tests the cohesive energies of 22 transition metals missed by 0.4 eV per atom on average, and a compound carries its elements' errors in proportion.", "The formation energy leaves out zero-point energy, which matters with so much hydrogen, and in our tests those of compounds rich in N–H bonds lay 0.06 to 0.19 eV per atom below their measured enthalpies.", "The cohesive energy is relative to free atoms, and not to free molecules.", "An organic compound can lie far above the hull and still keep, since its bonds change only over high barriers.", "The groups are judged by their atoms' distances, and leave out bonds to metals.", "A label such as C1 counts that element's sites, in the structure's order.", "The formation energy is relative to fcc Au, graphite, N₂ molecules, H₂ molecules and Cl₂ molecules.", "Our list of phases has no other structure of this formula, so none was compared."], "caution": "Some of these results are doubtful; see the notes after them.", "structure": {"cell": {"a": 12.186, "b": 15.914, "c": 7.098, "beta": 109.22}, "sites": [["Au", "4e", 0, 0.068, 0.25], ["C", "8f", 0.1522, 0.2683, 0.7302], ["C", "8f", 0.2049, 0.3659, 0.9676], ["C", "8f", 0.2169, 0.2809, 0.9304], ["N", "8f", 0.1038, 0.3415, 0.6562], ["N", "8f", 0.1371, 0.4004, 0.7985], ["H", "8f", 0.0617, 0.3594, 0.5103], ["H", "8f", 0.107, 0.4613, 0.7718], ["H", "8f", 0.1387, 0.2132, 0.6367], ["H", "8f", 0.2408, 0.4032, 0.1007], ["Cl", "4e", 0, 0.2132, 0.25], ["Cl", "4e", 0, 0.4317, 0.25], ["Cl", "4e", 0, 0.9231, 0.25], ["Cl", "8f", 0.1901, 0.0693, 0.4599]], "relaxed_in": "r²SCAN+rVV10", "before_relaxation": {"source": "a measured one from the Crystallography Open Database", "space_group": "C2/c", "cell": {"a": 12.577, "b": 16.017, "c": 7.162, "beta": 110.53}, "sites": [["Au", "4e", 0, 0.0694, 0.25], ["C", "8f", 0.1536, 0.27, 0.73], ["C", "8f", 0.2059, 0.3648, 0.9685], ["C", "8f", 0.2174, 0.2816, 0.9299], ["N", "8f", 0.1069, 0.3429, 0.6562], ["N", "8f", 0.1397, 0.4007, 0.7989], ["H", "8f", 0.0621, 0.3515, 0.534], ["H", "8f", 0.121, 0.4532, 0.7841], ["H", "8f", 0.1449, 0.2195, 0.6591], ["H", "8f", 0.2388, 0.3917, 0.0922], ["Cl", "4e", 0, 0.2124, 0.25], ["Cl", "4e", 0, 0.4341, 0.25], ["Cl", "4e", 0, 0.9264, 0.25], ["Cl", "8f", 0.1864, 0.0706, 0.4557]]}}, "values": {"formation_energy_eV_per_atom": -0.25, "energy_above_hull_meV_per_atom": 182, "cohesive_energy_eV_per_atom": 4.19, "band_gap_eV": 1.99, "gap_is_direct": true, "least_direct_gap_eV": 1.99, "density_g_per_cm3": 2.61, "volume_Å3_per_atom": 13.54, "magnetic_order": "none", "formation_energy_with_spin_orbit_eV_per_atom": -0.253, "band_gap_with_spin_orbit_eV": 2.0, "least_direct_gap_with_spin_orbit_eV": 2.02, "covalent_groups_of_non_metals_per_formula_unit": {"C6H8N4": 1}, "dimensions_of_bonding": 0, "is_polar": false, "nearest_neighbours_Å": {"N–H": 1.03, "C–H": 1.08, "C–C": 1.39, "H–Cl": 2.1, "Au–Cl": 2.31}, "neighbours": {"Au": "4 Cl at 2.31 Å [AuCl₄ square]", "C1 and C2": "1 H at 1.08 Å, 1 N at 1.33 Å and 1 C at 1.39 Å (N–C–C 108°)", "C3": "3 C (2 at 1.39 and 1 at 1.44 Å)", "N1 and N2": "1 H at 1.03 Å, 1 C at 1.33 Å and 1 N at 1.34 Å (C–N–N 109 to 110°)", "H1 and H2": "1 N at 1.03 Å, facing 1 Cl at 2.10 to 2.12 Å (N–H···Cl 160 to 162°)", "H3 and H4": "1 C at 1.08 Å", "Cl1, Cl3 and Cl4": "1 Au at 2.31 Å", "Cl2": "4 H (2 at 2.10 and 2 at 2.12 Å)"}, "lowest_mixture_of_other_formulas": [{"formula": "NH4Cl", "space_group": "P-43m", "share_of_atoms": 0.5, "formation_energy_eV_per_atom": -0.706, "structure_is_from": "the Materials Project"}, {"formula": "C", "share_of_atoms": 0.25}, {"formula": "AuCl3", "space_group": "P2_1/c", "share_of_atoms": 0.167, "formation_energy_eV_per_atom": -0.454, "structure_is_from": "the Materials Project"}, {"formula": "N2", "space_group": "P4_2/mnm", "share_of_atoms": 0.083, "formation_energy_eV_per_atom": -0.047, "structure_is_from": "the Materials Project"}], "energy_above_that_mixture_meV_per_atom": 182}, "measured": ["Measured at 213 K: a = 12.577 Å, b = 16.017 Å, c = 7.162 Å and β = 110.53° (Domasevitch, Acta Crystallographica C, 2012; COD 2018525). The relaxed volume is 3.8% smaller. In the measured cell, the relaxed fractional coordinates put every atom but H within 0.06 Å of its measured place, and every H within 0.22 Å. A measured place of H is often rough, above all where it was found with X-rays, which hardly see H and put it too near the atom that it is bonded to.", "Measured: volume 14.07 Å³/atom (213 K, diffraction)."], "notes_on_the_results": {"notes": ["DFT reaches this structure both by itself and after a learned potential has taken the relaxation's first steps. No distortion of lower symmetry was looked for, except any that an order of spins or orbitals brings, so the crystal may be unstable against one.", "The strongest bonds, judged by their lengths, form separate C₆H₈N₄ and AuCl₄ groups and single Cl atoms, and the shortest contact between those is H–Cl at 2.10 Å. Between atoms other than H it is N–Cl at 3.09 Å.", "The relaxed crystal is itself among the listed phases, and the Materials Project or the COD lists a sample in its space group.", "No moments survive from a start with parallel spins.", "The band gap is direct, at Γ. The valence bands are as high at the zone-boundary point k = (0.5, 0.5, −0.5), to within 0.01 eV. Here k is in the reciprocal axes of the conventional cell.", "In our tests on crystals of molecules, so narrow a gap in r²SCAN+rVV10 was typically 25 to 40% narrower than HSE06's."]}, "run_times": {"relaxation_and_ground_state": ["The learned potential PET-MAD, first guess at the structure, which DFT may not use (48 atoms): 13 s on 4 vCPUs (Intel Xeon).", "r²SCAN+rVV10 single point, 3 runs (48 atoms): from 6 s (12 k-points) to 29 s (18 k-points, spin-polarised) on 16 vCPUs (Intel Xeon), summing to 64 s.", "r²SCAN+rVV10 relaxation, 4 runs (48 atoms): from 10 s (12 k-points, 5 steps) to 30 s (18 k-points, 11 steps) on 16 vCPUs (Intel Xeon), summing to 80 s.", "r²SCAN+rVV10 single point with band energies, 3 runs (48 atoms, 16 k-points): from 11 s (bands at 15 k-points) to 30 s (bands at 60 k-points) on 16 vCPUs (Intel Xeon), summing to 67 s.", "r²SCAN+rVV10+SOC single point with band energies (48 atoms, 12 k-points, bands at 10 k-points): 27 s on 16 vCPUs (Intel Xeon).", "Together these used 64 vCPU-minutes."]}}